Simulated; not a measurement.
{"material": "amorphous SiO₂/largely crystalline HfO₂ with an oxide layer of 75% V and 25% Mg", "family": "dipole layers between amorphous silica and largely crystalline hafnia", "design": {"dopant": "Mg", "codopant": "V", "share": 75}, "added_cations_1e14_per_cm2": {"Mg": 1.81, "V": 5.44}, "method": "Learned potentials made this structure. NEP89 quenched the two films, and PET-MAD relaxed them, and then, with every mass set to 25 u, melted the middle of the stack at 5000 K, held it at 3200 K for 4.5 ps, cooled it to 1400 K in 9 ps and then to 100 K, and relaxed it. r²SCAN at 500 eV (PAW, Γ point, dipole correction) then relaxed it for up to 12 steps, towards 0.12 eV/Å. Atoms tagged 0 stayed where the potentials put them, and those tagged 2 moved as one body. The undoped stacks' and crystalline oxides' values were calculated beforehand in the DFT code, with the same PAW files. A threshold shift is the vacuum step of a blank, which is the same stack with a layer of HfO₂, less this stack's.", "check_against_measurements": "This method missed its check: for six elements, differences between mean shifts were 0.32 V off, where 0.25 was allowed and predicting no change gives 0.44. That supports a large change's direction, and not its size. The other quantities are unchecked. No measured shift was compared for V.", "limits": "There is no silicon channel, gate metal or fixed charge, and the layer was put at the interface by hand. The potentials have no explicit long-range electrostatics. PET-MAD's energies favour large dipoles more than r²SCAN's do, so it probably exaggerates differences between layers. The slab's free faces can set its gap. The melt's height is fixed by an assumed volume for each oxide, which the added thickness mostly repeats.", "note": "This is one small glass. Its step scatters from glass to glass by 0.6 to 1.2 V, depending on the layer, so only the mean of many is a prediction. A state's shares are as the DFT code divides it among the atoms, and another division would give other shares.", "zero_of_the_shifts": "The blank only adds HfO₂ to HfO₂, which should shift nothing, yet its vacuum step lies 0.26 ± 0.05 V from that of the stack with no layer, for an unknown cause. So the zero of these shifts is unsure by about that much, and those from the blank were mostly more negative than the measured ones. This layer's mean shift is negative from the blank and positive from the stack with no layer, so the calculation doesn't show which way it moves a threshold.", "threshold_shift_of_all_cells_V": {"mean": -0.154, "standard_error": 0.07, "cells": 122, "mean_from_the_stack_with_no_layer": 0.121}, "r2SCAN": {"vacuum_step_hafnia_less_silica_eV": -1.873, "slab_gap_eV": 2.179, "highest_filled_state_shares": {"O": 0.96, "Si": 0.01, "Hf": 0.01, "Mg": 0.0, "V": 0.02}, "lowest_empty_state_shares": {"O": 0.23, "Si": 0.0, "Hf": 0.03, "Mg": 0.0, "V": 0.75}, "threshold_shift_V": 0.051, "largest_force_left_eV_per_angstrom": 0.069, "dopants": {"Mg": {"effective_coordination_number": 4.39, "oxygen_bond_angstrom": 2.06, "share_of_its_oxygens_on_Si": 0.22, "share_of_its_oxygens_on_Hf": 0.78}, "V": {"effective_coordination_number": 3.66, "oxygen_bond_angstrom": 1.729, "share_of_its_oxygens_on_Si": 0.14, "share_of_its_oxygens_on_Hf": 0.68}}, "Si_O_Si_bridges": 45, "oxygens_on_one_Si": 6, "O_O_bonds": 0}, "structure_from_the_learned_potentials": {"cell_angstrom": [10.5, 10.5, 29.0], "elements": "O O Si O O O O O O Si Si Si Si O O Si O Si O O O Si Si O O Si O O Si O O O O Si O Si Si O O Si O O O O O O O O Si O O O Si O O O O Si Si Si Si O Si Si O O O O O Si O O Hf O O Hf O Hf Hf O O O Hf Hf O O Hf O Hf O Hf O O O Hf O Hf O O O O O Hf O O O O O O O O O O O O O O O O Hf O O Hf Hf O O O Hf O O Hf Hf O O O Hf O O Hf Hf O Hf Hf Hf Mg O O O V O V O V O V O Mg O O O V O O O O O O V O", "tags": "1100100101001000111011101110101010011110011010010110010101100001001110102121212121212111222222121111122122221112111121111112112222112222122121221111111111111111111111111", "positions_angstrom": [[10.18, 2.574, 12.321], [4.298, 8.566, 9.66], [0.344, 5.976, 5.973], [9.718, 9.804, 5.162], [2.923, 4.34, 9.19], [4.152, 6.838, 7.66], [7.251, 0.693, 5.046], [8.482, 4.282, 11.109], [0.529, 8.757, 7.28], [7.264, 0.068, 11.022], [0.458, 9.596, 8.653], [3.5, 6.407, 6.233], [5.607, 5.09, 11.667], [6.832, 5.11, 6.523], [0.654, 3.058, 7.705], [5.507, 4.121, 6.392], [6.956, 0.123, 9.449], [9.164, 8.573, 11.028], [7.917, 5.641, 8.93], [6.113, 8.684, 7.666], [0.4, 4.482, 10.453], [4.467, 3.815, 9.3], [8.142, 5.775, 10.549], [4.323, 5.068, 5.776], [10.001, 9.142, 12.314], [2.917, 0.23, 12.944], [0.929, 4.759, 15.452], [5.189, 3.599, 7.9], [0.548, 2.077, 8.976], [5.562, 2.706, 5.52], [6.896, 6.055, 11.544], [8.28, 10.356, 7.249], [4.933, 8.014, 14.274], [6.818, 10.139, 7.933], [4.544, 0.043, 5.13], [1.939, 3.972, 10.426], [2.958, 6.09, 12.296], [3.295, 10.111, 14.408], [9.684, 9.231, 9.609], [5.759, 1.071, 5.683], [3.595, 9.379, 7.28], [2.594, 7.111, 11.063], [1.696, 2.35, 10.113], [9.48, 6.137, 6.903], [3.775, 1.578, 12.609], [8.721, 3.647, 7.254], [3.735, 7.748, 5.271], [1.734, 9.165, 9.584], [0.486, 8.895, 5.646], [9.638, 2.318, 9.735], [9.212, 6.955, 10.863], [1.92, 6.02, 6.451], [4.563, 8.34, 8.084], [4.538, 2.446, 10.188], [1.916, 9.595, 5.202], [5.225, 4.973, 10.099], [0.292, 7.362, 5.077], [2.916, 8.615, 10.538], [5.024, 2.126, 11.716], [8.717, 0.44, 5.778], [3.476, 9.358, 5.652], [0.119, 4.393, 5.494], [10.071, 3.192, 6.489], [9.778, 3.385, 10.958], [9.642, 1.796, 5.776], [0.574, 0.648, 8.276], [6.611, 9.048, 16.356], [3.173, 9.593, 11.802], [5.666, 3.543, 12.251], [8.234, 5.179, 7.39], [7.584, 8.988, 11.266], [5.866, 0.78, 7.279], [6.553, 5.902, 22.427], [0.443, 2.985, 19.58], [4.804, 7.015, 22.136], [4.708, 4.642, 19.877], [6.552, 4.529, 23.899], [6.396, 1.769, 18.156], [1.306, 3.238, 23.527], [4.496, 5.562, 18.013], [3.055, 4.529, 23.898], [3.666, 8.451, 16.799], [8.304, 8.488, 23.523], [9.781, 1.881, 18.258], [1.307, 9.744, 21.94], [0.615, 0.266, 17.9], [8.378, 4.737, 19.771], [6.594, 0.458, 20.277], [3.053, 5.902, 22.425], [3.054, 9.779, 23.899], [10.054, 0.655, 22.423], [10.054, 4.532, 23.9], [3.054, 2.088, 23.954], [6.554, 7.338, 23.952], [1.313, 10.111, 19.744], [1.306, 4.493, 21.943], [7.844, 7.655, 17.437], [4.914, 0.354, 18.178], [4.169, 8.032, 19.523], [4.555, 5.956, 12.502], [9.353, 8.484, 18.675], [8.302, 4.493, 21.944], [8.304, 3.238, 23.527], [6.543, 5.487, 20.323], [10.054, 2.09, 23.951], [3.053, 7.338, 23.95], [4.804, 1.767, 22.137], [10.054, 7.341, 23.951], [9.061, 9.158, 16.17], [7.955, 5.618, 18.0], [6.387, 6.602, 16.192], [8.302, 9.743, 21.939], [1.303, 0.581, 12.838], [9.987, 0.459, 20.24], [4.493, 4.917, 15.36], [3.088, 0.264, 20.262], [8.304, 7.018, 22.136], [2.981, 5.835, 20.296], [6.173, 1.175, 16.205], [7.882, 0.307, 15.722], [1.491, 8.375, 18.866], [8.741, 2.197, 16.435], [8.234, 9.746, 19.779], [6.554, 0.652, 22.427], [8.145, 2.85, 19.11], [8.166, 0.471, 18.107], [10.053, 9.781, 23.893], [1.305, 8.488, 23.523], [4.804, 9.74, 21.942], [1.306, 1.77, 22.136], [4.911, 9.754, 19.795], [3.008, 7.034, 18.342], [4.805, 4.491, 21.941], [6.555, 2.088, 23.953], [6.555, 9.779, 23.898], [4.804, 8.486, 23.526], [10.111, 5.513, 20.33], [8.304, 1.769, 22.136], [3.054, 0.652, 22.427], [0.348, 8.614, 17.052], [1.304, 7.018, 22.135], [2.85, 8.13, 14.962], [10.053, 5.904, 22.427], [4.805, 3.237, 23.525], [4.796, 10.102, 16.366], [6.524, 3.7, 16.898], [9.414, 0.642, 14.196], [9.95, 4.045, 17.525], [5.493, 5.192, 16.543], [1.639, 5.173, 18.346], [0.562, 5.474, 16.795], [9.813, 6.795, 16.688], [1.502, 4.274, 19.957], [2.351, 6.7, 13.646], [10.051, 0.81, 12.671], [6.088, 0.9, 11.743], [9.69, 8.546, 14.192], [8.658, 0.742, 11.56], [2.533, 4.559, 11.817], [2.882, 3.38, 20.072], [6.545, 8.366, 14.622], [0.941, 8.858, 15.138], [5.308, 2.966, 19.222], [7.912, 7.51, 14.163], [8.473, 4.699, 15.235], [6.813, 8.525, 19.05], [6.975, 9.97, 14.098], [8.328, 4.027, 16.638], [1.764, 6.957, 16.627]]}, "structure_after_r2SCAN": {"cell_angstrom": [10.5, 10.5, 29.0], "elements": "O O Si O O O O O O Si Si Si Si O O Si O Si O O O Si Si O O Si O O Si O O O O Si O Si Si O O Si O O O O O O O O Si O O O Si O O O O Si Si Si Si O Si Si O O O O O Si O O Hf O O Hf O Hf Hf O O O Hf Hf O O Hf O Hf O Hf O O O Hf O Hf O O O O O Hf O O O O O O O O O O O O O O O O Hf O O Hf Hf O O O Hf O O Hf Hf O O O Hf O O Hf Hf O Hf Hf Hf Mg O O O V O V O V O V O Mg O O O V O O O O O O V O", "tags": "1100100101001000111011101110101010011110011010010110010101100001001110102121212121212111222222121111122122221112111121111112112222112222122121221111111111111111111111111", "positions_angstrom": [[10.18, 2.603, 12.283], [4.292, 8.588, 9.659], [0.344, 5.976, 5.973], [9.718, 9.804, 5.162], [2.903, 4.34, 9.143], [4.152, 6.838, 7.66], [7.251, 0.693, 5.046], [8.48, 4.306, 11.106], [0.529, 8.757, 7.28], [7.252, 0.087, 11.002], [0.458, 9.596, 8.653], [3.5, 6.407, 6.233], [5.592, 5.099, 11.638], [6.832, 5.11, 6.523], [0.654, 3.058, 7.705], [5.507, 4.121, 6.392], [6.944, 0.141, 9.437], [9.145, 8.589, 10.976], [7.911, 5.65, 8.924], [6.113, 8.684, 7.666], [0.392, 4.502, 10.398], [4.445, 3.826, 9.278], [8.13, 5.79, 10.538], [4.323, 5.068, 5.776], [9.996, 9.185, 12.237], [2.896, 0.269, 12.902], [0.752, 4.782, 15.276], [5.189, 3.599, 7.9], [0.537, 2.075, 8.965], [5.562, 2.706, 5.52], [6.874, 6.07, 11.516], [8.28, 10.356, 7.249], [4.823, 8.109, 14.035], [6.818, 10.139, 7.933], [4.544, 0.043, 5.13], [1.923, 3.972, 10.379], [2.934, 6.069, 12.241], [3.259, 10.201, 14.393], [9.656, 9.229, 9.559], [5.759, 1.071, 5.683], [3.595, 9.379, 7.28], [2.592, 7.1, 11.014], [1.682, 2.351, 10.102], [9.48, 6.137, 6.903], [3.766, 1.598, 12.57], [8.721, 3.647, 7.254], [3.735, 7.748, 5.271], [1.716, 9.181, 9.607], [0.486, 8.895, 5.646], [9.626, 2.337, 9.714], [9.199, 6.971, 10.858], [1.92, 6.02, 6.451], [4.563, 8.34, 8.084], [4.515, 2.463, 10.169], [1.916, 9.595, 5.202], [5.193, 4.987, 10.079], [0.292, 7.362, 5.077], [2.91, 8.616, 10.532], [5.015, 2.15, 11.686], [8.717, 0.44, 5.778], [3.476, 9.358, 5.652], [0.119, 4.393, 5.494], [10.071, 3.192, 6.489], [9.774, 3.414, 10.925], [9.642, 1.796, 5.776], [0.574, 0.648, 8.276], [6.486, 9.116, 16.121], [3.15, 9.562, 11.834], [5.664, 3.557, 12.229], [8.234, 5.179, 7.39], [7.572, 9.005, 11.235], [5.866, 0.78, 7.279], [6.416, 5.987, 22.167], [0.297, 3.037, 19.353], [4.667, 7.101, 21.876], [4.589, 4.717, 19.626], [6.415, 4.614, 23.64], [6.232, 1.804, 17.938], [1.168, 3.324, 23.268], [4.418, 5.685, 17.794], [2.918, 4.614, 23.638], [3.582, 8.449, 16.616], [8.167, 8.574, 23.263], [9.637, 1.95, 18.041], [1.17, 9.829, 21.681], [0.466, 0.324, 17.666], [8.26, 4.808, 19.486], [6.45, 0.561, 20.001], [2.916, 5.987, 22.165], [2.916, 9.864, 23.639], [9.917, 0.741, 22.163], [9.917, 4.617, 23.64], [2.917, 2.174, 23.694], [6.417, 7.423, 23.692], [1.186, 10.194, 19.502], [1.168, 4.578, 21.684], [7.69, 7.712, 17.202], [4.741, 0.399, 17.916], [3.969, 8.117, 19.358], [4.526, 5.944, 12.474], [9.186, 8.54, 18.451], [8.165, 4.579, 21.685], [8.167, 3.323, 23.267], [6.418, 5.543, 20.075], [9.917, 2.175, 23.692], [2.916, 7.423, 23.69], [4.667, 1.852, 21.877], [9.917, 7.426, 23.691], [8.941, 9.198, 15.949], [7.725, 5.709, 17.754], [6.254, 6.696, 15.874], [8.165, 9.828, 21.679], [1.295, 0.616, 12.785], [9.839, 0.537, 19.986], [4.31, 5.014, 15.189], [2.95, 0.357, 20.008], [8.166, 7.103, 21.876], [2.852, 5.898, 20.044], [6.075, 1.248, 15.984], [7.783, 0.362, 15.525], [1.344, 8.45, 18.648], [8.665, 2.286, 16.197], [8.09, 9.817, 19.525], [6.416, 0.738, 22.167], [7.982, 2.906, 18.865], [8.036, 0.53, 17.848], [9.916, 9.867, 23.633], [1.168, 8.574, 23.264], [4.666, 9.825, 21.682], [1.168, 1.855, 21.876], [4.777, 9.815, 19.537], [2.876, 7.091, 18.147], [4.668, 4.576, 21.682], [6.418, 2.173, 23.693], [6.418, 9.864, 23.638], [4.667, 8.571, 23.266], [9.976, 5.597, 20.069], [8.167, 1.854, 21.876], [2.916, 0.738, 22.168], [0.215, 8.685, 16.852], [1.166, 7.103, 21.875], [2.77, 8.163, 14.799], [9.916, 5.989, 22.168], [4.668, 3.322, 23.265], [4.643, 10.192, 16.075], [6.396, 3.782, 16.586], [9.39, 0.675, 14.112], [9.733, 4.208, 17.391], [5.38, 5.295, 16.307], [1.513, 5.185, 18.113], [0.42, 5.55, 16.599], [9.664, 6.859, 16.466], [1.365, 4.33, 19.716], [2.278, 6.666, 13.57], [10.045, 0.835, 12.601], [6.078, 0.931, 11.706], [9.6, 8.536, 14.051], [8.647, 0.77, 11.507], [2.525, 4.54, 11.768], [2.752, 3.452, 19.851], [6.45, 8.415, 14.391], [0.864, 8.901, 14.964], [5.129, 3.058, 18.9], [7.817, 7.545, 13.955], [8.363, 4.753, 14.982], [6.64, 8.621, 18.814], [6.91, 10.022, 13.889], [8.185, 4.069, 16.374], [1.622, 6.996, 16.442]]}, "run_times": ["melt and quench of 2 cells with the learned potential PET-MAD, 64 runs (169 atoms): 4,422 to 5,879 s each on 4 vCPUs (AMD EPYC).", "r²SCAN relaxation, 128 runs (169 atoms): 109 to 1,428 s each on 16 vCPUs (AMD EPYC, Intel Xeon).", "HSE06 single point, 4 runs (169 atoms): 686 to 1,022 s each on 16 vCPUs (AMD EPYC)."]}